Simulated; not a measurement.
{"fragment": "CH", "formula": "CH", "covered_by": "Si*, 24 in the cell, or 17.7 a nm²", "face": "Mo₃Si(110)", "about": "Part of a network of reactions for the thermal atomic layer deposition of Mo3Si on itself. The slab was cut from the crystal at rev-vdW-DF2's lattice (a = 4.891 Å), and is 6.7 Å thick, with its lowest 44% of atoms held and Si outermost. In rev-vdW-DF2 it had the lowest surface energy of 15 endings of 5 low-index faces that aren't polar, each in its smallest cell, at chemical potentials midway between those of the film's equilibria with its two neighbouring solids. In rev-vdW-DF2's tests of this slab with Cl, CO and an adatom, a finer k-mesh than the energies' moved an energy of adsorption by up to 0.008 eV (0.5%), a wider cell (where the site was the same) by 0.005 eV (0.3%), and more held layers by 0.05 eV (3.1%), where the percentages are of those energies' mean size.", "method": "Plane-wave PAW DFT in our DFT code. rev-vdW-DF2 made the structures and vibrations, from starts that learned potentials proposed, and r²SCAN+rVV10, optB88-vdW and RPBE are single points on those structures. optB88-vdW is close kin to rev-vdW-DF2, so their agreement shows little. RPBE has no dispersion, so it binds large fragments too weakly, to the slab and to each other. A star marks what is adsorbed. Energies are electronic, with no zero-point energy unless they say so. PET-MAD ran with D3 dispersion. The slab is Mo48Si24, with its lowest 32 atoms held, in a cell of 1.35 nm² by 25 Å, with a dipole correction. Its k-mesh is 2×2 shifted for structures and 3×3 shifted for energies, which are extrapolated from a Gaussian smearing of 0.2 eV. Each energy had a search for lower electronic states. rev-vdW-DF2's also tested for a magnet, and the other methods have spin only where it found one. In a bond or a structure the slab's atoms are marked (s) and the layer's (l), and z is from the slab's highest atom under the layer alone. Atoms count as bonded within 1.22 times the sum of their covalent radii plus 0.1 Å, and hollows of different stacking aren't told apart. Wavenumbers are with the slab held still, so by the reduced mass the stretch of a bond to one of its atoms is too low, by up to about half where that atom is much the lighter. The layer is held still too, so the stretch of a heavy atom's bond to one of its light atoms can be several times too low. The layer serves as the surface. Its atoms stay near their places in the lowest arrangement found in which all touch the slab, and none of the slab's moves by over about 1.8 Å. Each energy is taken against that layer alone. Whatever the equation names is added to the whole layer. Whether such a layer would form, or last at a process's temperature, isn't tested here.", "the_layer_alone_in_rev-vdW-DF2": {"copies_by_their_bonds": {"Si to 1 Si": 7, "Si to 3 Mo and 2 Si": 5, "Si to 2 Mo and 2 Si": 4, "Si to 1 Mo": 3, "Si to 2 Mo and 1 Si": 2, "Si to 3 Mo and 1 Si": 2, "Si to 3 Mo and 3 Si": 1}, "contacts_of_bonding_length_between_copies": {"Si–Si": 40}}, "known_errors": ["Against 9 binding energies of H, O and small molecules on Ru, Rh and Ir, derived from measurements, the mean absolute error was 0.33 eV (29% of the mean size) in rev-vdW-DF2, 0.49 (43%) in r²SCAN+rVV10, 0.33 (29%) in optB88-vdW and 0.29 (25%) in RPBE. In rev-vdW-DF2, all of them were too strong. RPBE's error is mostly that of NH₃ and two alkanes, which it binds too weakly or not at all. In rev-vdW-DF2, 7 differences between them of over 0.2 eV (0.61 on average) were 25% off, and 100% had the right sign. So rev-vdW-DF2 missed our pass mark (0.2 eV and 25%, with differences under 50% off and 85% right in sign). Trends between faces are barely tested. No measured case had a halogen, a precursor or a large ligand, or was on Mo or a compound.", "That check is of clean faces. Among spectators only two values were checked, water's binding among O on Ru and CO's barrier to burning among O on Rh (with 0.44 of a layer, against the measured 0.5), and the mean absolute error was 0.18 eV (20% of the mean size) in rev-vdW-DF2, 0.33 (37%) in r²SCAN+rVV10, 0.18 (21%) in optB88-vdW and 0.27 (30%) in RPBE. These are too few for a pass.", "A lower arrangement may exist. A fragment that is no step's reactant has seldom had such a start.", "Of 161 random states and tops on covered faces, a search twice as long from another seed found one lower by over 0.1 eV for 29 (18%), by 1.12 eV at most, and only a higher one for 25. It found one for 1 of the 2 that had none.", "In 14 random cases with no spin in the narrower cells, VASP's r²SCAN+rVV10 gave the saddles' heights over their two ends within 0.008 eV of this program's on average (1.0% of their mean size), and 0.04 eV at worst."], "search": "The learned potential PET-MAD relaxed 32 starts, and then 16 changes to the lowest. Another learned potential relaxed the lowest again, with more starts. DFT relaxed 2 of the proposed structures.", "reaction": "CH4(g) → CH* + 1.5 H2(g)", "its_energy_eV": {"covered": {"rev-vdW-DF2": 0.94, "r²SCAN+rVV10": 0.91, "optB88-vdW": 0.93, "RPBE": 1.14, "range": "0.23 eV, 23% of their mean size (0.03 eV without RPBE)", "signs": "agree"}, "clean": {"rev-vdW-DF2": 1.29, "r²SCAN+rVV10": 1.47, "optB88-vdW": 1.32, "RPBE": 1.67}}, "rise_from_the_clean_face_eV": {"rev-vdW-DF2": -0.35, "r²SCAN+rVV10": -0.57, "optB88-vdW": -0.38, "RPBE": -0.53, "range": "0.22 eV, 48% of their mean size (0.22 eV without RPBE)", "signs": "agree"}, "in_rev-vdW-DF2": {"bonded": "C to 3 Si", "bonded_on_the_clean_face": "C to 2 Mo and 1 Si", "bonds_to_the_slab_Å": {"C1–Si(l)": [1.89, 1.9, 1.95]}, "own_bonds_Å": {"C1–H2": 1.1}, "bader_charge_e": -1.88, "bader_charges_e": {"C1": -1.94, "H2": 0.06}, "work_function_eV": {"the_layer_alone": 4.65, "with_it": 4.55}, "wavenumbers_cm-1": "423 554 578 772 865 2998", "structure_Å": "C1 0.00 0.00 2.77; H2 -0.45 -0.06 3.77; Si(l) -0.93 -0.60 1.17; Si(l) 1.49 -1.14 2.46; Si(l) 0.32 1.61 1.82"}, "doubts": ["Some of these results are doubtful; see the notes after them."], "notes_on_the_results": {"doubts": ["CH* moves distant atoms of the slab or the layer by up to 1.14 Å, so its energy may include a change of the face itself.", "In rev-vdW-DF2 1 of 2 starts of CH* didn't stay as they were. The lowest of those moved an atom of the surface by 1.6 Å, 0.15 eV below the given state, which may be short-lived."]}, "run_times": ["a search for a fragment's layers with the learned potential PET-MAD (104 atoms): 2,033 s on 16 vCPUs (AMD EPYC).", "anneals by molecular dynamics, and relaxations with a learned potential, and not DFT (96 atoms): 96 s on one shared H100.", "relaxations with a learned potential, and not DFT, 2 runs (96 to 98 atoms): 3 to 11 s each on one shared H100.", "rev-vdW-DF2 relaxation of a slab in our DFT code, 7 runs (96 to 98 atoms): 106 to 374 s each on 16 vCPUs (AMD EPYC, Intel Xeon).", "rev-vdW-DF2 single point on a slab in our DFT code, with a search for lower electronic states, 4 runs (96 to 98 atoms): 51 to 782 s each on 16 vCPUs (AMD EPYC, Intel Xeon).", "a search for a fragment's poses with the learned potential PET-MAD (98 atoms): 222 s on 16 vCPUs (AMD EPYC).", "r²SCAN+rVV10 single point on a slab in our DFT code, with a search for lower electronic states, 2 runs (96 to 98 atoms): 171 to 280 s each on 16 vCPUs (AMD EPYC).", "optB88-vdW single point on a slab in our DFT code, with a search for lower electronic states, 2 runs (96 to 98 atoms): 71 to 88 s each on 16 vCPUs (AMD EPYC).", "RPBE single point on a slab in our DFT code, with a search for lower electronic states, 2 runs (96 to 98 atoms): 63 to 104 s each on 16 vCPUs (Intel Xeon).", "rev-vdW-DF2 force constants of an adsorbate by finite differences in our DFT code (98 atoms): 534 s on 16 vCPUs (Intel Xeon)."]}